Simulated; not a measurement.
{"formula": "CoAl3", "space_group": "Pnma", "property": "shifts of the vibrations at Γ with pressure", "method": {"name": "harmonic modes at Γ, from force constants by perturbation theory in r²SCAN, in cells with 2% less and more volume, with the shape and atoms relaxed", "program": "The DFT code, with our own scripts for the modes and their slopes", "known_error": "In our only test on a metal, Sb, the slope was nearly twice the measured one, while in 14 insulators without moments, half of 62 measured slopes, all under 10 cm⁻¹ per GPa, were met within 0.4."}, "notes": ["A Grüneisen parameter is −d ln ν/d ln V, and a slope is that times the frequency over the bulk modulus, both at zero pressure and 0 K.", "In our tests, two codes' Grüneisen parameters differed by up to 0.15 for lines above 170 cm⁻¹, and mostly by up to 0.4 for those from 90 to 150, and none under 90 was compared. For a line near 90 cm⁻¹ that pressure softens fast, they were −5.9 and −4.4.", "In our tests on 20 non-magnetic metals in r²SCAN, 1.5 times the k-points along each axis changed the highest line's Grüneisen parameter by 3% or less in 18, and by 10 and 14% in the other two.", "The k-points can move a metal's low modes far: in our tests a denser mesh raised one by half in one metal, and made a large imaginary one real in another.", "The remaining notes are on the crystal's structure and ground state.", "r²SCAN puts the magnetic metals Cr, Fe and Co too low in energy beside many of their compounds, so one that has been made can seem unstable, most of all where that element is among its competing phases."], "caution": "Some of these results are doubtful; see the notes after them.", "values": {"highest_mode_slope_cm-1_per_GPa": 5.1, "highest_mode_gruneisen_parameter": 1.47, "least_gruneisen_parameter_of_modes_from_50_cm-1": -1.6, "modes": [{"frequency_cm-1": 128, "symmetry": "Ag", "allowed_in": "Raman", "gruneisen_parameter": -1.6, "slope_cm-1_per_GPa": -1.6, "kinetic_energy_and_motion": "Co 55%, Al 45%"}, {"frequency_cm-1": 132, "symmetry": "B1g", "allowed_in": "Raman", "gruneisen_parameter": -0.9, "slope_cm-1_per_GPa": -0.9, "kinetic_energy_and_motion": "Al 98%"}, {"frequency_cm-1": 133, "symmetry": "B2g", "allowed_in": "Raman", "gruneisen_parameter": 0.7, "slope_cm-1_per_GPa": 0.7, "kinetic_energy_and_motion": "Co 83%, Al 17%"}, {"frequency_cm-1": 140, "symmetry": "Au", "allowed_in": "neither Raman nor infrared", "gruneisen_parameter": -0.6, "slope_cm-1_per_GPa": -0.6, "kinetic_energy_and_motion": "Al 91%"}, {"frequency_cm-1": 147, "symmetry": "Ag", "allowed_in": "Raman", "gruneisen_parameter": 0.8, "slope_cm-1_per_GPa": 0.9, "kinetic_energy_and_motion": "Al 75%, Co 25%"}, {"frequency_cm-1": 150, "symmetry": "B1u", "allowed_in": "infrared", "gruneisen_parameter": 0.1, "slope_cm-1_per_GPa": 0.2, "kinetic_energy_and_motion": "Al 65%, Co 35%"}, {"frequency_cm-1": 155, "symmetry": "B3g", "allowed_in": "Raman", "gruneisen_parameter": 0.8, "slope_cm-1_per_GPa": 1.0, "kinetic_energy_and_motion": "Al 99%"}, {"frequency_cm-1": 166, "symmetry": "B3u", "allowed_in": "infrared", "gruneisen_parameter": 0.0, "slope_cm-1_per_GPa": 0.0, "kinetic_energy_and_motion": "Co 77%, Al 23%"}, {"frequency_cm-1": 179, "symmetry": "B1g", "allowed_in": "Raman", "gruneisen_parameter": 1.51, "slope_cm-1_per_GPa": 2.1, "kinetic_energy_and_motion": "Al 100%"}, {"frequency_cm-1": 186, "symmetry": "Au", "allowed_in": "neither Raman nor infrared", "gruneisen_parameter": 0.45, "slope_cm-1_per_GPa": 0.7, "kinetic_energy_and_motion": "Al 80%, Co 20%"}, {"frequency_cm-1": 191, "symmetry": "Ag", "allowed_in": "Raman", "gruneisen_parameter": 1.26, "slope_cm-1_per_GPa": 1.9, "kinetic_energy_and_motion": "Co 78%, Al 22%"}, {"frequency_cm-1": 203, "symmetry": "B3g", "allowed_in": "Raman", "gruneisen_parameter": 0.63, "slope_cm-1_per_GPa": 1.0, "kinetic_energy_and_motion": "Co 52%, Al 48%"}, {"frequency_cm-1": 207, "symmetry": "B2u", "allowed_in": "infrared", "gruneisen_parameter": 1.11, "slope_cm-1_per_GPa": 1.8, "kinetic_energy_and_motion": "Al 99%"}, {"frequency_cm-1": 216, "symmetry": "B2g", "allowed_in": "Raman", "gruneisen_parameter": 1.63, "slope_cm-1_per_GPa": 2.8, "kinetic_energy_and_motion": "Al 75%, Co 25%"}, {"frequency_cm-1": 231, "symmetry": "Au", "allowed_in": "neither Raman nor infrared", "gruneisen_parameter": 0.84, "slope_cm-1_per_GPa": 1.5, "kinetic_energy_and_motion": "Co 55%, Al 45%"}, {"frequency_cm-1": 235, "symmetry": "B2u", "allowed_in": "infrared", "gruneisen_parameter": 0.94, "slope_cm-1_per_GPa": 1.8, "kinetic_energy_and_motion": "Al 80%, Co 20%"}, {"frequency_cm-1": 242, "symmetry": "Au", "allowed_in": "neither Raman nor infrared", "gruneisen_parameter": 1.89, "slope_cm-1_per_GPa": 3.6, "kinetic_energy_and_motion": "Al 94%"}, {"frequency_cm-1": 250, "symmetry": "B1g", "allowed_in": "Raman", "gruneisen_parameter": 1.37, "slope_cm-1_per_GPa": 2.7, "kinetic_energy_and_motion": "Co 93%"}, {"frequency_cm-1": 257, "symmetry": "B2g", "allowed_in": "Raman", "gruneisen_parameter": 2.4, "slope_cm-1_per_GPa": 4.8, "kinetic_energy_and_motion": "Co 53%, Al 47%"}, {"frequency_cm-1": 259, "symmetry": "B3g", "allowed_in": "Raman", "gruneisen_parameter": 1.75, "slope_cm-1_per_GPa": 3.6, "kinetic_energy_and_motion": "Al 65%, Co 35%"}, {"frequency_cm-1": 259, "symmetry": "B1u", "allowed_in": "infrared", "gruneisen_parameter": 1.68, "slope_cm-1_per_GPa": 3.4, "kinetic_energy_and_motion": "Co 60%, Al 40%"}, {"frequency_cm-1": 266, "symmetry": "B3u", "allowed_in": "infrared", "gruneisen_parameter": 1.15, "slope_cm-1_per_GPa": 2.4, "kinetic_energy_and_motion": "Al 50%, Co 50%"}, {"frequency_cm-1": 267, "symmetry": "B1u", "allowed_in": "infrared", "gruneisen_parameter": 1.19, "slope_cm-1_per_GPa": 2.5, "kinetic_energy_and_motion": "Al 56%, Co 44%"}, {"frequency_cm-1": 283, "symmetry": "B3u", "allowed_in": "infrared", "gruneisen_parameter": 2.31, "slope_cm-1_per_GPa": 5.2, "kinetic_energy_and_motion": "Al 80%, Co 20%"}, {"frequency_cm-1": 285, "symmetry": "Ag", "allowed_in": "Raman", "gruneisen_parameter": 2.62, "slope_cm-1_per_GPa": 5.9, "kinetic_energy_and_motion": "Al 78%, Co 22%"}, {"frequency_cm-1": 287, "symmetry": "B3g", "allowed_in": "Raman", "gruneisen_parameter": 1.87, "slope_cm-1_per_GPa": 4.2, "kinetic_energy_and_motion": "Al 94%"}, {"frequency_cm-1": 291, "symmetry": "B2u", "allowed_in": "infrared", "gruneisen_parameter": 1.61, "slope_cm-1_per_GPa": 3.7, "kinetic_energy_and_motion": "Al 75%, Co 25%"}, {"frequency_cm-1": 301, "symmetry": "B2g", "allowed_in": "Raman", "gruneisen_parameter": 1.83, "slope_cm-1_per_GPa": 4.3, "kinetic_energy_and_motion": "Al 80%, Co 20%"}, {"frequency_cm-1": 303, "symmetry": "B1g", "allowed_in": "Raman", "gruneisen_parameter": 1.8, "slope_cm-1_per_GPa": 4.3, "kinetic_energy_and_motion": "Al 95%"}, {"frequency_cm-1": 312, "symmetry": "B3u", "allowed_in": "infrared", "gruneisen_parameter": 2.59, "slope_cm-1_per_GPa": 6.4, "kinetic_energy_and_motion": "Al 95%"}, {"frequency_cm-1": 314, "symmetry": "B1u", "allowed_in": "infrared", "gruneisen_parameter": 2.64, "slope_cm-1_per_GPa": 6.5, "kinetic_energy_and_motion": "Al 97%"}, {"frequency_cm-1": 327, "symmetry": "Au", "allowed_in": "neither Raman nor infrared", "gruneisen_parameter": 1.77, "slope_cm-1_per_GPa": 4.5, "kinetic_energy_and_motion": "Al 90%"}, {"frequency_cm-1": 335, "symmetry": "B2g", "allowed_in": "Raman", "gruneisen_parameter": 1.71, "slope_cm-1_per_GPa": 4.5, "kinetic_energy_and_motion": "Al 88%"}, {"frequency_cm-1": 341, "symmetry": "Ag", "allowed_in": "Raman", "gruneisen_parameter": 2.37, "slope_cm-1_per_GPa": 6.3, "kinetic_energy_and_motion": "Al 88%"}, {"frequency_cm-1": 344, "symmetry": "B1u", "allowed_in": "infrared", "gruneisen_parameter": 2.25, "slope_cm-1_per_GPa": 6.1, "kinetic_energy_and_motion": "Al 88%"}, {"frequency_cm-1": 347, "symmetry": "B2g", "allowed_in": "Raman", "gruneisen_parameter": 2.47, "slope_cm-1_per_GPa": 6.7, "kinetic_energy_and_motion": "Al 95%"}, {"frequency_cm-1": 352, "symmetry": "B1g", "allowed_in": "Raman", "gruneisen_parameter": 1.19, "slope_cm-1_per_GPa": 3.3, "kinetic_energy_and_motion": "Al 100%"}, {"frequency_cm-1": 356, "symmetry": "B2u", "allowed_in": "infrared", "gruneisen_parameter": 1.51, "slope_cm-1_per_GPa": 4.2, "kinetic_energy_and_motion": "Al 88%"}, {"frequency_cm-1": 357, "symmetry": "Ag", "allowed_in": "Raman", "gruneisen_parameter": 1.77, "slope_cm-1_per_GPa": 5.0, "kinetic_energy_and_motion": "Al 98%"}, {"frequency_cm-1": 364, "symmetry": "B3u", "allowed_in": "infrared", "gruneisen_parameter": 1.93, "slope_cm-1_per_GPa": 5.5, "kinetic_energy_and_motion": "Al 99%"}, {"frequency_cm-1": 387, "symmetry": "B1u", "allowed_in": "infrared", "gruneisen_parameter": 1.92, "slope_cm-1_per_GPa": 5.8, "kinetic_energy_and_motion": "Al 96%"}, {"frequency_cm-1": 398, "symmetry": "B3g", "allowed_in": "Raman", "gruneisen_parameter": 1.25, "slope_cm-1_per_GPa": 3.9, "kinetic_energy_and_motion": "Al 94%"}, {"frequency_cm-1": 398, "symmetry": "B3u", "allowed_in": "infrared", "gruneisen_parameter": 1.92, "slope_cm-1_per_GPa": 6.0, "kinetic_energy_and_motion": "Al 95%"}, {"frequency_cm-1": 402, "symmetry": "Ag", "allowed_in": "Raman", "gruneisen_parameter": 1.6, "slope_cm-1_per_GPa": 5.1, "kinetic_energy_and_motion": "Al 94%"}, {"frequency_cm-1": 438, "symmetry": "B2g", "allowed_in": "Raman", "gruneisen_parameter": 1.47, "slope_cm-1_per_GPa": 5.1, "kinetic_energy_and_motion": "Al 98%"}], "bulk_modulus_GPa": 127, "percent_change_of_axes_for_1_percent_of_volume": {"a": 0.18, "b": 0.23, "c": 0.59}}, "structure": {"cell": {"a": 6.827, "b": 7.348, "c": 4.475}, "sites": [["Co", "4c", 0.136, 0.25, 0.0609], ["Al", "4c", 0.4834, 0.25, 0.9269], ["Al", "8d", 0.1682, 0.5675, 0.9097]], "relaxed_in": "r²SCAN", "starting_structure": "a calculated one from the Alexandria database"}, "ground_state": {"method": "r²SCAN", "program": "dft", "energy_above_hull_meV_per_atom": 16, "magnetic_order": "none"}, "notes_on_the_results": {"notes": ["If it's really a metal, free electrons largely hide the infrared lines.", "A separate calculation of its harmonic spectrum, by frozen waves, found no imaginary mode at its own wavevectors.", "The remaining notes are on the crystal's structure and ground state.", "The crystal lies 16 meV per atom above another structure of this formula, one built by analogy with a form of IrAl₃, in space group P6_3/mmc."]}, "run_times": {"this_property": ["r²SCAN relaxation in a fixed cell, 8 runs (16 atoms, 400 k-points): from 6 s (1 step) to 30 s (4 steps) on 16 vCPUs, summing to 2.3 min.", "r²SCAN DFPT Γ-point phonons with their ground state, 3 runs (16 atoms, 400 k-points): 21 to 24 min each on 16 vCPUs (Intel Xeon), summing to 67 min.", "Together these used 18 vCPU-hours."]}}